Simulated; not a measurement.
{"formula": "ZrNb2Sb", "space_group": "Cmcm", "property": "optical response and colour of a metal", "method": {"name": "r²SCAN", "program": "dft", "known_error": "In our tests on 21 metals, its reflectance near 633 nm missed the measured one by 4 percentage points in the median, but by 19 to 28 in copper, TiN and AuAl₂, and in an earlier test by 38 in VN."}, "notes": ["The spectrum is that of independent particles, without local fields or spin–orbit coupling. The free electrons' damping isn't calculated, but taken as 0.1 eV. The transitions between bands are smeared by 0.1 eV, and their lifetimes, which would smooth peaks and dips, are left out.", "A reflectance is a flat surface's at normal incidence, and the colour is that of its mirror reflection in daylight. They and ε are means over polarisations. The film is free-standing and has that mean ε, and the sunlight is AM1.5G. The sphere is far smaller than the wavelength, and a value for a range is a mean over photon energy.", "The lowest plasmon is taken as the first energy at which ε₁ rises through zero with an ε₂ under 2, or under 5 if that zero is sharp. The strongest peak of energy loss can lie far higher. Over 8 eV ε₁ often grazes zero, so the plasmon can be many eV wide, and another zero could have counted. Its energy hasn't been tested against measurement."], "values": {"unscreened_plasma_energy_of_free_electrons_eV": 3.4, "least_unscreened_plasma_energy_over_polarisations_eV": 2.4, "polarisation_of_plasmon_and_onset": "along c", "lowest_plasmon_eV": 19.23, "interband_onset_eV": null, "reflectance_percent": {"450 nm": 53, "550 nm": 51, "633 nm": 53, "650 nm": 54}, "permittivity_at_633_nm": {"ε1": 2.4, "ε2": 22}, "interband_ε2": {"0.5 eV": 73, "0.75 eV": 49, "1 eV": 36, "1.25 eV": 32, "1.5 eV": 27, "2 eV": 21, "3 eV": 16, "5 eV": 11}, "colour_CIELAB": {"L*": 77, "a*": 2, "b*": -1, "C*": 2}, "sunlight_absorbed_by_an_opaque_piece_percent": 42, "daylight_through_a_10_nm_film_percent": 22, "width_of_hyperbolic_range_eV": 0.0, "absorption_of_a_small_sphere_in_water_um2_per_um3": {"400 to 700 nm": 13, "700 to 1350 nm": 4.8}, "mean_interband_ε2_from_800_to_2500_nm": 41}, "structure": {"cell": {"a": 4.375, "b": 20.443, "c": 3.642}, "sites": [["Zr", "4c", 0, 0.1945, 0.25], ["Nb", "4c", 0, 0.5554, 0.25], ["Nb", "4c", 0, 0.9406, 0.25], ["Sb", "4c", 0, 0.3387, 0.25]], "relaxed_in": "r²SCAN", "starting_structure": "a calculated one from the Alexandria database"}, "ground_state": {"method": "r²SCAN", "program": "dft", "energy_above_hull_meV_per_atom": 24, "magnetic_order": "none"}, "notes_on_the_results": {"notes": ["The free electrons' plasma energy is 3.40 eV (3.5 along a, 2.4 along b and 4.1 along c). The plasmon is given for light polarised along c, where the crystal conducts best. That polarisation's ε₁ first rises through zero at 1.14 eV, but with an ε₂ of 32 that is too damped to count as a plasmon. The lowest zero that is sharp, or has little loss, is the plasmon at 19.23 eV.", "For light polarised along c, the ε₂ of the transitions between bands is already over 1 at 0.3 eV, the lowest energy that is looked at, so no onset is given. A clear window, in which it stays under 1 just above the plasmon, is looked for only where the plasmon lies under 5 eV.", "At 633 nm, by axis, ε is 3.3 + 22i along a, −1.2 + 23i along b and 5.1 + 20i along c. Depending on the polarisation, it reflects 53% along a, 57% along b and 50% along c, a contrast of 7 points.", "The absorption of a small sphere of it in water has no strong, clear peak between 0.5 and 5 eV, but rises to 49 μm² per μm³ by 5 eV. The sphere's plasmon needs ε₁ near −3.5 and a small ε₂.", "From 0.57 eV to 1.59 eV, ε₁ is negative for one polarisation and positive for another, and that is the widest of several such stretches. But to count as hyperbolic it has to be larger in size than ε₂ in both, and no such range is 0.05 eV wide. Within that stretch it comes nearest at 1.03 eV, where ε is −8.8 + 38i along a, 9.1 + 39i along b and −2.1 + 34i along c.", "The remaining notes are on the crystal's structure and ground state.", "Another structure of this formula, one built by analogy with a form of ZrTi₂Sb, in space group Cmcm too, with much the same sites, lies 19 meV per atom below the crystal."]}, "run_times": {"this_property": ["r²SCAN single point with independent-particle optics (8 atoms, 400 k-points, 77 empty bands): 26 min on 4 vCPUs (AMD EPYC)."]}}